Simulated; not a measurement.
{"material": "Os(0001) on TiO₂(101) (anatase structure)", "family": "metal films on oxides and halides", "design": {"metal": "Os(0001)", "substrate": "anatase(101)"}, "interface": "Os(0001) on TiO₂(101) (anatase structure)", "metal_structure": "hcp", "model": "A clean film on a clean face, at 0 K. It is strained to a common cell with at least six of its atoms to a layer, and never to a smaller one or a multiple of that, even where the two lattices match, so it usually meets the face at many different sites. The work of adhesion is the work to part them, or twice the metal's surface energy if that is less. The contact angle follows from it by the Young–Dupré equation.", "method": "r²SCAN+rVV10 with PAW at 450 eV, in the DFT code. The learned potential PET-MAD searched for the face's reconstruction and the film's placing, and DFT relaxed the lowest that it found, with the ceramic's lower half held and the film's outer layers rigid. There is no dipole correction. Each material's crystal and surface energy, and an insulator's band edges, were calculated once beforehand, and aren't among this design's timed runs.", "check_against_measurements": {"summary": "The work of adhesion was compared with published wetting, mostly read at second hand (Harding 1970, Ogino 1973, Li 1992, Gladkikh 2015, and others). Nearly all is of liquid drops, whose works were divided by 0.78, the median ratio of the liquids' measured tensions to the calculated surface energies. On 46 pairs, changes were 0.73 J/m² off, against 0.84 for predicting none, but changes of substrate alone were no better than predicting none, and Fe, Co and Ni on silica came out about 1 J/m² too low. So the least change is supported only for a change of metal. A single contact angle, fitted to all pairs, does better, at 0.60. Pairs that reacted in the laboratory were left out, though some are allowed here, such as Ti on MgO. The angle was not scored, and the height and the barrier are unchecked. Three pairs that were found later, on Y₂O₃ and BaTiO₃, were missed by 0.4 to 0.6 J/m², and leave those figures nearly as they are. Only 16 of the listed crystals were compared, so the rest are unchecked, as are films of Sb, Bi and compounds.", "properties": {"work of adhesion": {"bar": "missed, with an error in a change of 0.73 J/m² where at most 0.45 was allowed, and 73% of signs right where 80% were needed", "least_change_taken_as_resolved": "0.8 J/m²"}}, "failed": {"a work of adhesion's change between two substrates": "an error in a change of 0.68 J/m², against a bar of 0.45 and 0.60 for predicting no change"}}, "warnings": ["A barrier below about 1 eV may be no barrier at all, since r²SCAN's Fermi level stops near its own conduction edge, which lies up to 0.8 eV below HSE06's.", "There is no Hubbard U, and no spin unless the metal is a magnet, so electrons that pass to the oxide's cations are poorly described."], "work_of_adhesion_J_per_m2": 1.2, "work_to_part_J_per_m2": 1.2, "work_to_part_before_sides_relax_J_per_m2": 2.45, "work_to_part_by_PET_MAD_J_per_m2": 0.73, "given_back_as_sides_relax_J_per_m2": {"film": 0.1, "ceramic": 1.15}, "contact_angle_degrees": 132, "metal_surface_energy_J_per_m2": 3.64, "ceramic_surface_energy_mean_of_both_faces_J_per_m2": 0.91, "first_layer_above_highest_ceramic_atom_angstrom": 1.82, "first_layer_to_nearest_ceramic_atom": {"Os–O": {"least_angstrom": 2.01, "mean_angstrom": 2.43, "film_atoms": 12, "film_atoms_near_the_least": 8, "near_means_within_angstrom": 0.35}, "Os–Ti": {"least_angstrom": 2.62, "mean_angstrom": 3.11, "film_atoms": 12, "film_atoms_near_the_least": 4, "near_means_within_angstrom": 0.35}}, "in_the_top_angstrom_of_a_cell_of_the_bare_face": "2 O and 1 Ti", "area_angstrom2": 77.4, "film_principal_strains": [0.008, -0.009], "angle_as_laid_between_film_shortest_in_plane_bond_and_face_shortest_repeat_degrees": 9.1, "k_mesh": [5, 2, 1], "electron_barrier_with_HSE06_edges_eV": 0.32, "ceramic_HSE06_gap_on_its_mesh_eV": 3.67, "barrier_range_over_the_middle_atoms_eV": 0.39, "barrier_definition": "The bulk's HSE06 conduction edge, lined up on the electrostatic potential at the slab's middle atoms, less the slab's r²SCAN+rVV10 Fermi level. The range is the span of those atoms' line-ups. That span is between single sites of a thin, relaxed slab, and isn't the mean's error. In 173 test designs the innermost atoms alone moved the mean by at most about 0.25 eV.", "bulk_HSE06_and_r2SCAN_edges_seconds_on_16_CPUs": 140, "structure_relaxed_by_PET_MAD": {"cell_angstrom": [[-4.156, 3.543, 0.0], [-9.377, -10.629, 0.0], [0.0, 0.0, 28.719]], "elements": ["O", "O", "O", "O", "Ti", "Ti", "Ti", "Ti", "O", "O", "O", "O", "O", "O", "O", "O", "Ti", "Ti", "Ti", "Ti", "O", "O", "O", "O", "O", "O", "O", "O", "Ti", "Ti", "Ti", "Ti", "O", "O", "O", "O", "O", "O", "O", "O", "Ti", "Ti", "Ti", "Ti", "O", "O", "O", "O", "O", "O", "O", "O", "Ti", "Ti", "Ti", "Ti", "O", "O", "O", "O", "O", "O", "O", "O", "Ti", "Ti", "Ti", "Ti", "O", "O", "O", "O", "Os", "Os", "Os", "Os", "Os", "Os", "Os", "Os", "Os", "Os", "Os", "Os", "Os", "Os", "Os", "Os", "Os", "Os", "Os", "Os", "Os", "Os", "Os", "Os", "Os", "Os", "Os", "Os", "Os", "Os", "Os", "Os", "Os", "Os", "Os", "Os", "Os", "Os", "Os", "Os", "Os", "Os", "Os", "Os", "Os", "Os", "Os", "Os"], "positions_angstrom": [[-8.068, -5.076, 5.5], [-6.762, -1.533, 5.5], [-9.373, -8.618, 5.5], [-5.457, 2.01, 5.5], [-9.578, -4.518, 6.312], [-4.117, -4.518, 6.312], [-10.883, -8.061, 6.312], [-2.812, -0.976, 6.312], [-10.72, -6.11, 6.119], [-9.415, -2.567, 6.119], [-2.648, 0.976, 6.119], [-3.954, -2.567, 6.119], [-7.262, -7.383, 6.902], [-5.957, -3.84, 6.902], [-12.723, -7.383, 6.902], [-4.652, -0.298, 6.902], [-8.262, -9.027, 6.95], [-6.956, -5.484, 6.95], [-4.346, 1.602, 6.95], [-5.651, -1.941, 6.95], [-8.734, -4.829, 7.853], [-7.429, -1.286, 7.853], [-10.04, -8.372, 7.853], [-1.968, -1.286, 7.853], [-12.087, -5.606, 8.957], [-6.627, -5.606, 8.957], [-4.016, 1.48, 8.957], [-5.321, -2.063, 8.957], [-8.311, -4.986, 9.723], [-7.006, -1.443, 9.723], [-9.616, -8.528, 9.723], [-1.545, -1.443, 9.723], [-9.312, -6.629, 9.87], [-8.007, -3.086, 9.87], [-1.241, 0.457, 9.87], [-6.702, 0.457, 9.87], [-10.053, -4.345, 10.443], [-4.617, -4.338, 10.404], [-11.364, -7.88, 10.407], [-3.292, -0.796, 10.518], [-11.073, -5.987, 10.504], [-5.599, -5.977, 10.525], [-3.003, 1.108, 10.539], [-4.326, -2.446, 10.564], [-8.604, -8.93, 11.309], [-7.308, -5.423, 11.34], [-4.706, 1.808, 11.3], [-6.024, -1.784, 11.317], [-10.69, -6.13, 12.52], [-9.321, -2.547, 12.508], [-2.712, 1.153, 12.515], [-4.099, -2.701, 12.56], [-8.144, -9.038, 13.176], [-6.897, -5.564, 13.201], [-4.577, 1.754, 13.198], [-5.701, -1.916, 13.223], [-8.203, -7.138, 13.272], [-6.672, -3.638, 13.315], [-13.584, -6.858, 13.484], [-5.627, 0.075, 13.231], [-8.362, -4.961, 14.528], [-7.347, -1.44, 14.458], [-10.501, -8.164, 14.597], [-2.063, -1.172, 14.021], [-9.722, -6.438, 14.29], [-8.38, -3.028, 14.199], [-1.894, 0.796, 14.148], [-3.001, -2.847, 14.234], [-11.294, -5.522, 14.833], [-6.02, -6.347, 14.727], [-3.719, 1.231, 14.755], [-4.643, -1.885, 14.793], [-10.631, -5.641, 16.769], [-12.591, -3.873, 16.838], [-13.126, -6.593, 16.824], [-13.564, -9.248, 16.733], [-15.088, -4.781, 16.733], [-15.654, -7.479, 16.772], [-16.202, -10.091, 16.826], [-16.746, -12.66, 16.677], [-18.288, -8.374, 16.756], [-18.875, -10.957, 16.819], [-19.42, -13.583, 16.735], [-21.484, -11.861, 16.702], [-11.009, -4.166, 18.902], [-13.122, -2.395, 18.866], [-13.629, -5.077, 18.892], [-14.149, -7.753, 18.874], [-11.543, -6.858, 18.881], [-16.207, -5.966, 18.835], [-16.764, -8.613, 18.901], [-17.293, -11.279, 18.894], [-14.647, -10.391, 18.886], [-19.38, -9.478, 18.862], [-19.908, -12.146, 18.85], [-17.803, -13.911, 18.81], [-10.509, -5.663, 21.064], [-12.586, -3.892, 21.064], [-13.11, -6.549, 21.064], [-13.634, -9.206, 21.064], [-15.188, -4.778, 21.064], [-15.712, -7.435, 21.064], [-16.236, -10.092, 21.064], [-16.76, -12.749, 21.064], [-18.314, -8.32, 21.064], [-18.837, -10.978, 21.064], [-19.361, -13.635, 21.064], [-21.439, -11.863, 21.064], [-11.027, -4.187, 23.219], [-13.104, -2.416, 23.219], [-13.628, -5.073, 23.219], [-14.152, -7.73, 23.219], [-11.55, -6.844, 23.219], [-16.23, -5.958, 23.219], [-16.754, -8.616, 23.219], [-17.278, -11.273, 23.219], [-14.676, -10.387, 23.219], [-19.355, -9.501, 23.219], [-19.879, -12.159, 23.219], [-17.802, -13.93, 23.219]]}, "structure_relaxed_by_DFT": {"cell_angstrom": [[-4.156, 3.543, 0.0], [-9.377, -10.629, 0.0], [0.0, 0.0, 28.719]], "elements": ["O", "O", "O", "O", "Ti", "Ti", "Ti", "Ti", "O", "O", "O", "O", "O", "O", "O", "O", "Ti", "Ti", "Ti", "Ti", "O", "O", "O", "O", "O", "O", "O", "O", "Ti", "Ti", "Ti", "Ti", "O", "O", "O", "O", "O", "O", "O", "O", "Ti", "Ti", "Ti", "Ti", "O", "O", "O", "O", "O", "O", "O", "O", "Ti", "Ti", "Ti", "Ti", "O", "O", "O", "O", "O", "O", "O", "O", "Ti", "Ti", "Ti", "Ti", "O", "O", "O", "O", "Os", "Os", "Os", "Os", "Os", "Os", "Os", "Os", "Os", "Os", "Os", "Os", "Os", "Os", "Os", "Os", "Os", "Os", "Os", "Os", "Os", "Os", "Os", "Os", "Os", "Os", "Os", "Os", "Os", "Os", "Os", "Os", "Os", "Os", "Os", "Os", "Os", "Os", "Os", "Os", "Os", "Os", "Os", "Os", "Os", "Os", "Os", "Os"], "positions_angstrom": [[-8.068, -5.076, 5.5], [-6.762, -1.533, 5.5], [-9.373, -8.618, 5.5], [-5.457, 2.01, 5.5], [-9.578, -4.518, 6.312], [-4.117, -4.518, 6.312], [-10.883, -8.061, 6.312], [-2.812, -0.976, 6.312], [-10.72, -6.11, 6.119], [-9.415, -2.567, 6.119], [-2.648, 0.976, 6.119], [-3.954, -2.567, 6.119], [-7.262, -7.383, 6.902], [-5.957, -3.84, 6.902], [-12.723, -7.383, 6.902], [-4.652, -0.298, 6.902], [-8.262, -9.027, 6.95], [-6.956, -5.484, 6.95], [-4.346, 1.602, 6.95], [-5.651, -1.941, 6.95], [-8.734, -4.829, 7.853], [-7.429, -1.286, 7.853], [-10.04, -8.372, 7.853], [-1.968, -1.286, 7.853], [-12.087, -5.606, 8.957], [-6.627, -5.606, 8.957], [-4.016, 1.48, 8.957], [-5.321, -2.063, 8.957], [-8.311, -4.986, 9.723], [-7.006, -1.443, 9.723], [-9.616, -8.528, 9.723], [-1.545, -1.443, 9.723], [-9.312, -6.629, 9.87], [-8.007, -3.086, 9.87], [-1.241, 0.457, 9.87], [-6.702, 0.457, 9.87], [-10.053, -4.34, 10.424], [-4.613, -4.339, 10.411], [-11.372, -7.883, 10.397], [-3.305, -0.802, 10.491], [-11.065, -5.999, 10.532], [-5.601, -5.984, 10.514], [-2.995, 1.108, 10.583], [-4.311, -2.436, 10.556], [-8.617, -8.902, 11.325], [-7.314, -5.41, 11.319], [-4.724, 1.802, 11.294], [-6.028, -1.787, 11.316], [-10.696, -6.157, 12.449], [-9.348, -2.576, 12.474], [-2.73, 1.108, 12.498], [-4.053, -2.672, 12.536], [-8.063, -9.041, 13.166], [-6.934, -5.538, 13.195], [-4.527, 1.742, 13.199], [-5.645, -1.978, 13.209], [-8.138, -7.118, 13.308], [-6.694, -3.606, 13.236], [-13.535, -6.842, 13.566], [-5.492, -0.043, 13.35], [-8.36, -4.868, 14.494], [-7.369, -1.43, 14.453], [-10.609, -8.139, 14.561], [-2.096, -1.228, 13.791], [-9.601, -6.524, 14.461], [-8.395, -2.981, 14.092], [-1.838, 0.746, 14.174], [-2.926, -2.906, 14.197], [-11.088, -5.43, 14.774], [-5.976, -6.146, 14.729], [-3.683, 1.318, 14.769], [-4.789, -2.326, 14.924], [-10.629, -5.396, 16.758], [-12.606, -3.639, 16.79], [-13.125, -6.359, 16.791], [-13.567, -9.009, 16.724], [-15.116, -4.571, 16.714], [-15.649, -7.232, 16.771], [-16.169, -9.828, 16.793], [-16.746, -12.435, 16.667], [-18.293, -8.132, 16.741], [-18.832, -10.668, 16.743], [-19.422, -13.366, 16.729], [-21.485, -11.639, 16.676], [-11.023, -3.927, 18.874], [-13.114, -2.167, 18.834], [-13.621, -4.832, 18.84], [-14.15, -7.502, 18.839], [-11.54, -6.614, 18.834], [-16.214, -5.725, 18.834], [-16.751, -8.379, 18.884], [-17.283, -11.036, 18.833], [-14.66, -10.151, 18.842], [-19.367, -9.256, 18.813], [-19.892, -11.909, 18.788], [-17.8, -13.682, 18.787], [-10.504, -5.429, 20.98], [-12.582, -3.658, 20.98], [-13.106, -6.315, 20.98], [-13.629, -8.972, 20.98], [-15.183, -4.544, 20.98], [-15.707, -7.201, 20.98], [-16.231, -9.858, 20.98], [-16.755, -12.515, 20.98], [-18.309, -8.087, 20.98], [-18.833, -10.744, 20.98], [-19.357, -13.401, 20.98], [-21.434, -11.63, 20.98], [-11.022, -3.953, 23.136], [-13.1, -2.182, 23.136], [-13.624, -4.839, 23.136], [-14.147, -7.496, 23.136], [-11.546, -6.61, 23.136], [-16.225, -5.725, 23.136], [-16.749, -8.382, 23.136], [-17.273, -11.039, 23.136], [-14.671, -10.153, 23.136], [-19.351, -9.268, 23.136], [-19.875, -11.925, 23.136], [-17.797, -13.696, 23.136]]}, "run_times": ["search of a film's placings with PET-MAD (120 atoms): 174 s on 16 vCPUs (AMD EPYC).", "r²SCAN+rVV10 relaxation of a slab, 5 runs (48 to 120 atoms): 95 to 911 s each on 16 vCPUs (AMD EPYC, Intel Xeon).", "r²SCAN+rVV10 levels of a slab (120 atoms): 76 s on 16 vCPUs (AMD EPYC)."]}